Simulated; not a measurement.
{"formula": "K4Pu3SbS8", "space_group": "R-3m", "property": "Bader charges", "method": {"name": "r²SCAN+rVV10, with Bader's analysis of the density", "program": "our DFT code", "known_error": "In our tests on over 100 crystals, our DFT code's and VASP's mean charges of an element differed by 0.01 e in the median, and by about 0.3 e at most, in perchlorates, where our DFT code's match a calculation with all the electrons."}, "notes": ["Sites are numbered by element in the order of the structure's list, and are given only where an element's atoms differ by 0.05 e or more.", "A Bader charge is not an oxidation state: in a salt it's usually smaller, and in an alloy it also counts how the atoms share the space.", "Our own script averages the atoms' charges, and gives any maximum of the density on a bond between two like atoms of a non-metal or metalloid to those atoms.", "The values leave out spin–orbit coupling.", "The remaining notes are on the crystal's structure and ground state.", "A partly filled 5f shell has several states in r²SCAN, and a calculation can end in one that is up to 0.1 eV per atom above the lowest, with another gap and another ranking of the magnetic orders.", "r²SCAN puts the filled 5f levels of plutonium too high and the empty ones too low, so the real gap may be much wider than r²SCAN's.", "With spin–orbit coupling a gap in r²SCAN+rVV10 is usually too narrow, so it needn't be nearer the real one than the gap without.", "r²SCAN+rVV10 can choose the wrong magnetic order, or give one to a crystal that really has none."], "caution": "The crystal's structure or ground state is in some doubt; see the notes after the results.", "values": {"mean_charges_e": {"K": 0.8, "Pu": 1.81, "Sb": 1.3, "S": -1.24}, "charges_of_unlike_sites_e": {"S1": -1.31, "S2": -1.22}, "mean_basin_volumes_Å3": {"K": 20.9, "Pu": 20.8, "Sb": 20.9, "S": 32.2}}, "structure": {"cell": {"a": 8.238, "c": 21.654}, "sites": [["K", "3a", 0, 0, 0], ["K", "9e", 0.5, 0, 0], ["Pu", "9d", 0.5, 0, 0.5], ["Sb", "3b", 0, 0, 0.5], ["S", "6c", 0, 0, 0.2358], ["S", "18h", 0.1678, 0.8322, 0.0982]], "relaxed_in": "r²SCAN+rVV10", "starting_structure": "a calculated one from the Alexandria database"}, "ground_state": {"method": "r²SCAN+rVV10", "program": "our DFT code", "energy_above_hull_meV_per_atom": 6, "magnetic_order": "ferromagnetic", "kind_of_order_is_decided_in_this_method": false}, "notes_on_the_results": {"notes": ["The remaining notes are on the crystal's structure and ground state.", "The ground state's moments on plutonium are the spins alone, without the orbital moments that spin–orbit coupling brings. The real moments on plutonium, and their order, may be quite different, or they may vanish.", "The magnetic order is undecided, since the lowest states are too close to rank with confidence."]}, "run_times": {"this_property": ["Our DFT code, r²SCAN+rVV10 single point with Bader charges (16 atoms, 98 k-points, spin-polarised): 43 s on 16 vCPUs (Intel Xeon)."]}}